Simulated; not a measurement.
{"formula": "Ba2U2O7", "space_group": "Imma", "property": "phonon spectrum", "method": {"name": "harmonic phonons by finite displacements in r²SCAN+U", "program": "The DFT code for the forces and phonopy 4.13 for the interpolation, with our own scripts for the force constants and sums", "known_error": "In our tests of r²SCAN on magnetic insulators, mostly with a U, the highest optical frequency at Γ, without any longitudinal shift, was typically 1% from the measured one and at worst 35% (17 crystals), and the entropy, which lacks the spins' part, up to 22% too low (4)."}, "notes": ["The force constants are from frozen waves at 5 distinct wavevectors, on a superlattice that is at least 16 Å across.", "The LO–TO splitting is from Born charges and ε∞ found by perturbation theory with PBEsol+U, on the crystal as relaxed in PBEsol+U, with a U of 4 eV on uranium, so the longitudinal modes and the highest frequency are less sure than the rest.", "The sums over the modes are given whether or not the crystal survives to each temperature, and leave out anharmonicity, thermal expansion and the spins' part.", "The forces are those of its calculated ferrimagnetic order at 0 K.", "An instability between the calculated wavevectors could be missed, as could a weak one to a uniform strain.", "The Debye temperature is that of a Debye spectrum with the same mean frequency, and can lie far from the usual one, which rests on the sound waves.", "The dispersion's lines are in the reciprocal axes of the conventional cell, and run from Γ up to the wave that doubles the primitive cell. A point with * is interpolated, which is least sure for the lowest branches, and can make a real mode imaginary. At ζ = 0 the longitudinal modes have their shift for that direction.", "Wavevectors q are in the reciprocal axes of the conventional cell. After ≡ comes the shortest equivalent one.", "The vibrations are calculated without spin–orbit coupling, which can shift them with such heavy atoms.", "The remaining notes are on the crystal's structure and ground state.", "The ground state's moments on uranium are the spins alone, without the orbital moments that spin–orbit coupling brings. The real moments on uranium, and their order, may be quite different, or they may vanish.", "In our tests on UO₂, CeO₂ and CeF₃, the gap in r²SCAN+U was about 1 to 3 eV too narrow (against the measured gaps in Chen and Kaltsoyannis, J. Phys. Chem. C 126, 11426, 2022; Lukens et al., Chemical Science, 2023; and Itoh et al., Journal of Luminescence, 2009).", "With spin–orbit coupling a gap in r²SCAN+U is usually too narrow, so it needn't be nearer the real one than the gap without.", "r²SCAN+U can choose the wrong magnetic order, or give one to a crystal that really has none."], "caution": "The crystal's structure or ground state is in some doubt; see the notes after the results.", "values": {"has_imaginary_modes": false, "highest_frequency_cm-1": 742, "optical_frequencies_at_gamma_cm-1": [41, 44, 59, 69, 75, 75, 76, 76, 83, 86, 95, 107, 107, 109, 120, 135, 136, 138, 143, 146, 148, 154, 169, 194, 223, 226, 230, 233, 243, 256, 258, 262, 265, 269, 277, 282, 287, 293, 296, 309, 309, 316, 325, 327, 330, 343, 357, 370, 374, 385, 390, 431, 434, 443, 455, 465, 471, 472, 482, 561, 698, 733, 737], "frequencies_at_zone_boundary_cm-1": {"q = (0, 0, 1) ≡ (0, 1, 0)": [39, 46, 52, 58, 64, 64, 75, 78, 81, 82, 85, 88, 93, 102, 108, 114, 114, 115, 118, 124, 130, 132, 154, 169, 171, 174, 177, 191, 200, 210, 215, 233, 237, 276, 278, 281, 287, 294, 297, 300, 304, 314, 314, 315, 322, 323, 327, 333, 335, 359, 370, 385, 398, 406, 412, 412, 416, 457, 468, 473, 476, 542, 688, 709, 710, 742], "q = (0, 1/2, 1/2)": [42, 48, 50, 55, 56, 59, 70, 72, 80, 83, 87, 90, 92, 94, 108, 112, 117, 117, 123, 124, 132, 139, 140, 143, 163, 172, 181, 205, 217, 223, 235, 238, 249, 263, 265, 271, 281, 285, 294, 295, 296, 312, 313, 316, 317, 322, 331, 342, 350, 362, 368, 369, 384, 393, 407, 413, 423, 446, 461, 479, 525, 577, 642, 715, 721, 739], "q = (1/2, 0, 1/2)": [44, 50, 52, 59, 65, 66, 68, 72, 85, 86, 90, 90, 95, 98, 103, 107, 109, 116, 126, 126, 129, 138, 139, 145, 170, 174, 186, 203, 204, 212, 229, 242, 245, 250, 269, 271, 276, 287, 301, 306, 307, 309, 309, 314, 326, 329, 330, 343, 364, 366, 367, 375, 386, 392, 400, 403, 407, 447, 457, 468, 527, 568, 669, 699, 726, 737], "q = (1/2, 1/2, 0)": [45, 45, 53, 53, 58, 58, 73, 73, 86, 86, 93, 93, 95, 95, 102, 102, 106, 106, 126, 126, 138, 138, 159, 159, 165, 165, 189, 189, 208, 208, 239, 239, 255, 255, 264, 264, 282, 282, 301, 301, 304, 304, 317, 317, 323, 323, 348, 348, 364, 364, 372, 372, 388, 388, 404, 404, 457, 457, 468, 468, 508, 508, 685, 685, 733, 733]}, "dispersion_cm-1": {"(ζ, 0, 0)": {"ζ = 0": [0, 0, 0, 41, 44, 59, 69, 75, 75, 76, 77, 83, 86, 99, 107, 108, 109, 120, 135, 138, 142, 143, 146, 148, 154, 169, 194, 223, 226, 230, 233, 255, 256, 258, 262, 265, 269, 277, 282, 287, 293, 296, 309, 309, 316, 325, 330, 343, 357, 370, 374, 384, 385, 390, 431, 434, 443, 465, 471, 472, 482, 561, 625, 698, 733, 737], "ζ = 1/2*": [41, 45, 49, 53, 62, 66, 73, 74, 75, 80, 86, 89, 93, 99, 102, 103, 113, 116, 118, 136, 140, 141, 142, 154, 161, 172, 191, 197, 214, 217, 224, 234, 239, 255, 271, 275, 282, 284, 295, 297, 305, 307, 309, 316, 319, 328, 349, 349, 362, 364, 365, 369, 389, 398, 423, 426, 430, 446, 468, 475, 503, 506, 676, 699, 722, 739], "ζ = 1": [39, 46, 52, 58, 64, 64, 75, 78, 81, 82, 85, 88, 93, 102, 108, 114, 114, 115, 118, 124, 130, 132, 154, 169, 171, 174, 177, 191, 200, 210, 215, 233, 237, 276, 278, 281, 287, 294, 297, 300, 304, 314, 314, 315, 322, 323, 327, 333, 335, 359, 370, 385, 398, 406, 412, 412, 416, 457, 468, 473, 476, 542, 688, 709, 710, 742]}, "(0, ζ, 0)": {"ζ = 0": [0, 0, 0, 41, 44, 66, 69, 75, 75, 76, 76, 86, 90, 95, 107, 107, 109, 120, 136, 136, 138, 143, 146, 148, 163, 169, 194, 226, 226, 230, 233, 243, 256, 258, 262, 267, 269, 277, 282, 287, 296, 306, 309, 316, 325, 327, 330, 331, 343, 357, 370, 374, 385, 390, 431, 443, 455, 456, 471, 472, 482, 561, 637, 698, 733, 737], "ζ = 1/2*": [35, 39, 46, 46, 64, 67, 70, 71, 72, 73, 83, 88, 96, 96, 99, 103, 110, 116, 129, 131, 140, 142, 153, 158, 160, 174, 190, 195, 205, 229, 230, 239, 248, 262, 269, 279, 279, 283, 288, 295, 303, 311, 317, 320, 320, 324, 327, 332, 344, 363, 366, 378, 378, 387, 417, 449, 450, 452, 467, 472, 473, 551, 660, 704, 726, 740], "ζ = 1": [39, 46, 52, 58, 64, 64, 75, 78, 81, 82, 85, 88, 93, 102, 108, 114, 114, 115, 118, 124, 130, 132, 154, 169, 171, 174, 177, 191, 200, 210, 215, 233, 237, 276, 278, 281, 287, 294, 297, 300, 304, 314, 314, 315, 322, 323, 327, 333, 335, 359, 370, 385, 398, 406, 412, 412, 416, 457, 468, 473, 476, 542, 688, 709, 710, 742]}, "(0, 0, ζ)": {"ζ = 0": [0, 0, 0, 44, 47, 59, 69, 75, 76, 76, 79, 83, 95, 102, 107, 107, 109, 122, 135, 136, 138, 143, 148, 154, 154, 169, 195, 223, 226, 230, 233, 243, 256, 262, 262, 265, 269, 277, 282, 290, 293, 296, 309, 309, 316, 327, 330, 331, 343, 370, 372, 374, 385, 390, 431, 434, 455, 462, 465, 471, 482, 561, 642, 698, 733, 737], "ζ = 1/2*": [44, 48, 49, 52, 56, 69, 73, 74, 79, 80, 81, 94, 95, 99, 100, 105, 115, 124, 124, 129, 129, 135, 145, 148, 164, 170, 181, 212, 216, 218, 224, 244, 247, 254, 264, 281, 282, 283, 299, 299, 301, 302, 306, 310, 317, 319, 336, 354, 356, 356, 363, 368, 374, 386, 396, 422, 441, 451, 454, 474, 525, 575, 653, 702, 727, 739], "ζ = 1": [39, 46, 52, 58, 64, 64, 75, 78, 81, 82, 85, 88, 93, 102, 108, 114, 114, 115, 118, 124, 130, 132, 154, 169, 171, 174, 177, 191, 200, 210, 215, 233, 237, 276, 278, 281, 287, 294, 297, 300, 304, 314, 314, 315, 322, 323, 327, 333, 335, 359, 370, 385, 398, 406, 412, 412, 416, 457, 468, 473, 476, 542, 688, 709, 710, 742]}}, "density_of_states": {"bin_width_cm-1": 40, "percent_of_modes": [1, 13, 14, 9, 5, 7, 7, 12, 7, 8, 4, 5, 1, 1, 1, 0, 1, 2, 3]}, "mean_frequency_cm-1": 264, "mean_frequency_by_element_cm-1": {"Ba": 92, "U": 151, "O": 345}, "debye_temperature_of_the_mean_frequency_K": 506, "widest_gap_cm-1": 48, "branch_groups": [{"branches": 62, "range_cm-1": [0, 577], "kinetic_energy_percent": {"O": 61, "Ba": 19, "U": 19}}, {"branches": 4, "range_cm-1": [625, 742], "kinetic_energy_percent": {"O": 98}}], "zero_point_energy_meV_per_atom": 49.0, "vibrational_free_energy_meV_per_atom": {"50 K": 48, "100 K": 45, "200 K": 30, "298 K": 7, "600 K": -106, "1000 K": -312}, "vibrational_entropy_J_per_K_mol_atoms": {"50 K": 3.2, "100 K": 9.0, "200 K": 19.3, "298 K": 27.2, "600 K": 43.1, "1000 K": 55.5}, "isochoric_heat_capacity_J_per_K_mol_atoms": {"50 K": 5.6, "100 K": 11.4, "200 K": 18.3, "298 K": 21.2, "600 K": 23.8, "1000 K": 24.5}, "isochoric_specific_heat_at_298_K_J_per_g_K": 0.27, "mean_on_site_force_constant_N_per_m": {"Ba": 88, "U": 474, "O": 135}, "rms_displacement_along_one_axis_at_298_K_Å": {"Ba": 0.105, "U": 0.062, "O": 0.103}, "rms_displacement_along_one_axis_at_0_K_Å": {"Ba": 0.04, "U": 0.026, "O": 0.063}, "rms_displacement_by_axis_at_298_K_Å": {"Ba": {"a": 0.088, "b": 0.105, "c": 0.12}, "U": {"a": 0.06, "b": 0.062, "c": 0.064}, "O": {"a": 0.096, "b": 0.108, "c": 0.106}}}, "structure": {"cell": {"a": 8.188, "b": 11.339, "c": 8.224}, "sites": [["Ba", "4a", 0, 0, 0], ["Ba", "4c", 0.25, 0.25, 0.25], ["U", "4b", 0, 0, 0.5], ["U", "4d", 0.25, 0.25, 0.75], ["O", "4e", 0, 0.25, 0.8391], ["O", "8h", 0, 0.0933, 0.2844], ["O", "16j", 0.2046, 0.119, 0.567]], "relaxed_in": "r²SCAN+U (U = 1 eV on uranium)", "starting_structure": "a calculated one from the Materials Project"}, "ground_state": {"method": "r²SCAN+U", "program": "dft", "energy_above_hull_meV_per_atom": 0, "magnetic_order": "ferrimagnetic", "kind_of_order_is_decided_in_this_method": false}, "notes_on_the_results": {"notes": ["The optical frequencies at Γ are without the shift of the longitudinal modes, which takes none above the highest.", "The zone's boundary is listed only where a wave doubles the cell. The softest mode there has 58% of its kinetic energy on Ba, 28% on O and 15% on U. O moves furthest.", "The remaining notes are on the crystal's structure and ground state.", "The magnetic order is undecided, since the lowest states are too close to rank with confidence. Its opposed U moments are equal, as in an antiferromagnet, and it counts as ferrimagnetic only because no symmetry relates their sites."]}, "run_times": {"this_property": ["r²SCAN+U single point, 94 runs (spin-polarised): from 38 s (22 atoms, 4×4×4 k-mesh) to 7.1 min (44 atoms, 32 k-points) on 16 vCPUs, summing to 7.1 h.", "PBEsol+U single point, 4 runs (22 atoms, spin-polarised): from 25 s (16 k-points, light settings) to 57 s (3×3×3 k-mesh) on 4 vCPUs (AMD EPYC), summing to 2.6 min.", "PBEsol+U single point (22 atoms, 5×5×5 k-mesh, spin-polarised): 49 s on 16 vCPUs (AMD EPYC).", "PBEsol+U search for the lowest filling of the orbitals, 2 runs (22 atoms, 2×2×2 k-mesh, spin-polarised, light settings): 23 to 25 s each on 4 vCPUs (AMD EPYC).", "PBEsol+U relaxation (22 atoms, 3×3×3 k-mesh, spin-polarised, 8 steps): 92 s on 16 vCPUs (Intel Xeon).", "PBEsol+U single point with band energies, 2 runs (22 atoms, 5×5×5 k-mesh, spin-polarised): 53 s (bands at 4 k-points) and 58 s (bands at 55 k-points) on 16 vCPUs (AMD EPYC).", "PBEsol+U DFPT permittivity and Born charges with their ground state (22 atoms, 3×3×3 k-mesh, spin-polarised): 2.9 min on 16 vCPUs (AMD EPYC).", "phonopy, phonon spectrum and thermal properties from given force constants (22 atoms): 28 s on 4 vCPUs (Intel Xeon).", "phonopy, phonon density of states from given force constants (22 atoms): 15 s on 4 vCPUs (Intel Xeon).", "phonopy, phonon dispersion from given force constants (22 atoms): 2 s on 4 vCPUs (Intel Xeon).", "Together these used 116 vCPU-hours."]}}